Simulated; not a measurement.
{"formula": "Sn3Se2Cl2", "space_group": "C2/m", "property": "refractive index and optical absorption", "method": {"name": "r²SCAN+rVV10 by independent particles, moved to HSE06's gap, without excitons, local fields, phonons or spin–orbit coupling", "program": "dft", "known_error": "In our tests on 54 crystals with direct gaps over 1.2 eV, it missed the refractive index measured below the gap by 3% on average, while Abbe numbers were about a quarter too high, and absorption near the edge was often only half the measured."}, "notes": ["Local fields would lower the index and the absorption most for light polarised perpendicular to its layers. In our tests on four layered semiconductors, that index less the one within the layers was 0.2 to 0.6 too high, so a large birefringence may be half the real one, and a small one many times too small or of the wrong sign.", "Coordinates of k are in the reciprocal axes of the conventional cell."], "caution": "Some of these results are doubtful; see the notes after them.", "values": {"refractive_index_at_long_wavelengths": 3.11, "electronic_permittivity": 9.8, "refractive_index_at_589_nm": 3.95, "refractive_index_at_589_nm_by_polarisation": {"at 20° from a": 3.28, "along b": 3.58, "at 31° from c": 5.0}, "birefringence_at_long_wavelengths": 0.76, "birefringence_at_589_nm": 1.728, "abbe_number": null, "onset_of_direct_absorption_at_1_per_μm_eV": 1.51, "onset_above_band_gap_eV": 0.53, "onset_of_direct_absorption_at_10_per_μm_eV": 2.04, "direct_absorption_at_589_nm_per_μm": 12, "efficiency_of_an_ideal_solar_cell_0.5_μm_thick_by_direct_absorption_percent": 18.0}, "structure": {"cell": {"a": 15.791, "b": 4.078, "c": 6.29, "beta": 100.82}, "sites": [["Sn", "2a", 0, 0, 0], ["Sn", "4i", 0.2529, 0, 0.7786], ["Se", "4i", 0.1521, 0, 0.3595], ["Cl", "4i", 0.4172, 0, 0.1945]], "relaxed_in": "r²SCAN+rVV10", "starting_structure": "a calculated one from the Alexandria database"}, "ground_state": {"method": "r²SCAN+rVV10", "program": "dft", "energy_above_hull_meV_per_atom": 54, "magnetic_order": "none"}, "notes_on_the_results": {"notes": ["Every transition is moved up by 0.26 eV, which makes the least direct gap 1.45 eV, as in HSE06. The band gap in HSE06 is 0.98 eV, and without phonons nothing is absorbed between the two.", "The transition across r²SCAN+rVV10's least direct gap, at a point near k = (0.55, 0, 0.16), is allowed: its Kane energy 2|p|²/m is 1.69 eV, as a mean over polarisations.", "Some polarisation reaches 1 per μm at 1.46 eV, and at 1.91 eV all of them do, a spread of 0.45 eV. The first polarisation lies nearly perpendicular to the ab plane and the last along b, 90° apart.", "Up to 8 eV, the mean ε₂, smoothed by 0.1 eV, has peaks of 14 at 2.6 eV and 12 at 4.5 eV.", "Light of 589 nm lies above the direct gap, so the index there is the real part of a complex one, which we haven't tested and which can change fast with the wavelength. The mean index rises by 0.3384 from 656 to 486 nm, for an Abbe number of 8.7, which doesn't count, since the crystal absorbs at or near those wavelengths.", "The mean indices, the absorption, its onsets and the efficiency are from n and k averaged over the three principal polarisations, whose permittivities are the eigenvalues of the complex tensor. The electronic permittivity is the mean of those eigenvalues in the static limit, and so needn't be the mean index squared. At 589 nm the three polarisations have indices of 3.28, 3.58 and 5.00, and coefficients 4πk/λ of 5.9, 2.8 and 27 per μm. The onsets that are given for single polarisations are for linear ones, which needn't be these. Where the polarisations differ much, a real film or powder can be far from their mean, depending on its grains' size and orientation.", "Sunlight (AM1.5G) offers 49.2 mA/cm² above the band gap of 0.98 eV, of which a film 500 nm thick on a mirror, with no reflection at its front, absorbs 28.8 by direct transitions. With only the radiative loss of a perfect absorber with that gap, a film's efficiency would be 18.0%. With so indirect a gap a real film also absorbs with a phonon's help, as silicon does, and could be far more efficient.", "Spin–orbit coupling, which is left out, narrows the least direct gap by 0.09 eV, and may move the onsets by as much.", "The onsets share the error of HSE06's gap. In our tests on 27 semiconductors to which it gave under 1 eV, HSE06 missed the measured gap by 0.2 eV on average.", "The remaining notes are on the crystal's structure and ground state.", "At its size, the gap in r²SCAN+rVV10 is typically 20 to 40% too narrow, by our tests, and can be under half the real one."]}, "run_times": {"this_property": ["HSE06 single point with band energies (7 atoms, 100 k-points, bands at 7 k-points): 11 s on 16 vCPUs (AMD EPYC).", "r²SCAN+rVV10 single point with independent-particle optics (7 atoms, 100 k-points, 80 bands, k·p interpolation between the k-points): 63 s on 4 vCPUs (Intel Xeon).", "r²SCAN+rVV10 single point with independent-particle optics (7 atoms, 100 k-points, 1 k-point for the optics, 12 empty bands): 37 s on 4 vCPUs (Intel Xeon).", "Together these used 9.6 vCPU-minutes."]}}